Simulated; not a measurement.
{"material": "GaN with Zn on 4.17% of the cation sites and Ti on 4.17% of the cation sites, stress-free", "series": ["Wurtzites with 2 Zn on cation sites and 2 Ti on cation sites, in a cell of 48 formula units, stress-free: the host changes", "GaN with 2 X on cation sites and 2 Ti on cation sites, in a cell of 48 formula units, stress-free: the element X changes", "GaN with 2 Zn on cation sites and 2 X on cation sites, in a cell of 48 formula units, stress-free: the element X changes", "GaN with n Zn on cation sites and n Ti on cation sites, in a cell of 48 formula units, stress-free: the number n changes"], "method": "Plane-wave PAW DFT in our DFT code, with static nuclei, in a neutral periodic cell of 48 formula units, Ga44Zn2Ti2N48. Structures were searched with the learned potential PET-MAD, which also proposed the steps, and relaxed on r²SCAN+rVV10's forces at the k-point (¼, ¼, ¼). Values in r²SCAN, PBEsol and LDA are each relaxed again in that functional, on its own lattice, and HSE06's are single points on the r²SCAN+rVV10 structures. Energies, gaps and charges are taken on four k-points that include Γ, after a search for lower electronic states, which also tries spin in the main method, and in the others if the gap is narrow. A gap is between the last filled and the first empty level there, a defect's included. The smooth cutoff is centred at 570 eV, or 510 eV in HSE06. The cell's size and c/a are free, and it keeps its hexagonal shape. The cations are in one fixed quasi-random arrangement. Coordinations are Hoppe's effective ones, with their weighted bond lengths. The dopants' and vacancies' sites aren't searched again in the reversed state, so it can differ in energy. Uniform reversal is a climbing elastic band on which the columns of atoms along c are held in step. The atoms are otherwise free. A barrier is its top over the starting state. That top wasn't tested for a second unstable direction, so a lower way may lie beside it. The polarisation is half the charge that a reversal moves along c, by Berry phases. Those phases, and the images' and the reversed state's energies, are at (¼, ¼, ¼). The steepest slope is the field along c at which the band's own path would run downhill throughout. Nothing is relaxed in a field, so it only estimates the intrinsic coercive field. Real films switch by nuclei and moving walls, at lower fields. The free path holds no atoms, and its barrier depends on the cell's size. It was searched with PET-MAD, on which its way between the saddles rests. The other methods have only the saddle that is highest in the main one.", "known_errors": ["The checks against measurements give mean differences, for r²SCAN+rVV10 unless another method is named. Our marks were set beforehand. A value's is in brackets, and changes between compositions or stresses have to be within 50% of their size, with 80% going the right way.", "The polarisation, against the remanent one of AlScN, AlBN, AlYN, AlGdN, GaScN and ZnMgO films: 7% off on 15 values (mark 10%); the changes are 37% off; 6 of 6 go the right way. This met our marks.", "The steepest slope of a uniform reversal's energy against its polarisation, in stress-free cells, against alloy films' coercive fields: 4.0 times as large on 9 values (mark 50%). This missed our marks. In clamped AlScN it's 6 times. Films switch by nuclei and moving walls.", "That slope's relative changes, against those of coercive fields: the changes are 39% off; 12 of 14 go the right way. This met our marks.", "Barriers have no measured values. Other dopants weren't checked, nor the effects of vacancies.", "VASP's r²SCAN+rVV10 differs by 1% on 6 barriers (of 228 meV per formula unit on average).", "In undoped crystals, on 24 barriers (of 409 meV per formula unit on average), the differences from the RPA are 3% for r²SCAN+rVV10, 4% for r²SCAN, 8% for PBEsol, 4% for LDA and 2% for HSE06.", "The free path is searched twice, the second time harder, and the lower sound one is kept. ", "Our DFT code warns that the Berry phases' mesh is coarse, but 2×2×4 k-points changed 7 polarisations by 0.2% at most.", "Another quasi-random arrangement of the dopants changed 12 uniform barriers by 4% on average, and 19 meV per formula unit at most."], "starting_state": {"r²SCAN+rVV10": {"a_A": 3.185, "c_A": 5.177, "c_over_a": 1.625, "mean_u": 0.377, "least_and_most_buckling_of_a_column_A": [0.6, 0.66], "volume_per_cation_site_A3": 22.74, "by_element": {"Ga": {"coordination": 4.0, "bond_A": 1.944, "bader_charge_e": 1.67}, "Zn": {"coordination": 4.0, "bond_A": 2.02, "bader_charge_e": 1.12}, "Ti": {"coordination": 4.0, "bond_A": 1.926, "bader_charge_e": 2.05}, "N": {"coordination": 4.0, "bond_A": 1.946, "bader_charge_e": -1.66}}}, "gap_eV": {"r²SCAN+rVV10": 2.3, "HSE06": 3.22}}, "uniform_reversal": {"by the layered hexagonal structure": {"motion": "Each buckled layer flattens, and buckles the other way.", "barrier_meV_per_formula_unit": {"r²SCAN+rVV10": 436.1, "r²SCAN": 442.3, "PBEsol": 414.3, "LDA": 430.1, "HSE06": 437.9}, "polarisation_uC_per_cm2": {"r²SCAN+rVV10": 133.3, "r²SCAN": 132.6, "PBEsol": 133.0, "LDA": 135.7}, "steepest_slope_as_a_field_there_and_back_MV_per_cm": {"r²SCAN+rVV10": [37.6, 37.0], "r²SCAN": [36.4, 35.8], "PBEsol": [35.7, 35.1], "LDA": [37.6, 36.8]}, "reversed_state's_energy_meV_per_formula_unit": {"r²SCAN+rVV10": 0.8, "r²SCAN": 0.8, "PBEsol": 0.7, "LDA": 0.7}, "r²SCAN+rVV10": {"anions'_mean_travel_against_the_cations_A": 1.272, "effective_charge_of_an_anion_over_that_travel_e": -2.97, "images": {"charge_switched_uC_per_cm2": [0.0, 6.8, 18.4, 37.5, 64.2, 97.0, 132.9, 169.3, 202.4, 229.0, 248.1, 259.7, 266.6], "energy_meV_per_formula_unit": [0.0, 23.3, 85.2, 177.7, 292.0, 395.2, 436.5, 394.2, 289.6, 176.2, 84.8, 23.6, 0.8], "largest_force_left_eV_per_A": 0.08}}, "top": {"r²SCAN+rVV10": {"a_A": 3.309, "c_A": 4.693, "c_over_a": 1.418, "mean_u": 0.4995, "least_and_most_buckling_of_a_column_A": [0.0, 0.01], "volume_per_cation_site_A3": 22.25, "by_element": {"Ga": {"coordination": 3.5, "bond_A": 1.939, "bader_charge_e": 1.71}, "Zn": {"coordination": 3.3, "bond_A": 1.99, "bader_charge_e": 1.14}, "Ti": {"coordination": 4.0, "bond_A": 1.957, "bader_charge_e": 2.07}, "N": {"coordination": 3.5, "bond_A": 1.942, "bader_charge_e": -1.7}}}, "gap_eV": {"r²SCAN+rVV10": 1.96, "HSE06": 2.78}}}}, "lowest_free_path_found": {"search": "PET-MAD relaxed 10 paths, towards 1 reversed state. The one that was kept, by its r²SCAN+rVV10 top, began as the route by the layered hexagonal structure, taken by single columns. It has 20 high summits in PET-MAD, of which r²SCAN+rVV10 refined 1.", "barrier_meV_per_formula_unit": {"r²SCAN+rVV10": 118.2, "r²SCAN": 112.2, "PBEsol": 110.7, "LDA": 118.0, "HSE06": 108.6}, "r²SCAN+rVV10": {"barrier_eV_per_cell": 5.67, "barrier_over_the_lowest_uniform_one": 0.27, "columns_at_the_top": {"under a fifth of the way": 13, "on their way": 1, "over four fifths of the way": 10}}, "top": {"r²SCAN+rVV10": {"a_A": 3.2, "c_A": 5.25, "c_over_a": 1.641, "mean_u": 0.4834, "least_and_most_buckling_of_a_column_A": [-0.68, 0.68], "volume_per_cation_site_A3": 23.28, "by_element": {"Ga": {"coordination": 3.9, "bond_A": 1.941, "bader_charge_e": 1.67}, "Zn": {"coordination": 3.9, "bond_A": 2.012, "bader_charge_e": 1.13}, "Ti": {"coordination": 4.0, "bond_A": 1.927, "bader_charge_e": 2.04}, "N": {"coordination": 3.9, "bond_A": 1.943, "bader_charge_e": -1.66}}}, "gap_eV": {"r²SCAN+rVV10": 2.13, "HSE06": 3.02}}}, "changes": {"from": "GaN, stress-free", "the barrier to uniform reversal by the layered hexagonal structure, in meV per formula unit": {"r²SCAN+rVV10": -54.1, "r²SCAN": -53.1, "PBEsol": -53.8, "LDA": -56.9, "HSE06": -51.8, "methods_agree_on_the_sign": "yes"}, "the barrier on the lowest free path found, in meV per formula unit": {"r²SCAN+rVV10": -8.0, "r²SCAN": -7.8, "PBEsol": -7.8, "LDA": -8.6, "HSE06": -7.8, "methods_agree_on_the_sign": "yes"}, "the polarisation that reverses by the layered hexagonal structure, in μC/cm²": {"r²SCAN+rVV10": -0.9, "r²SCAN": -0.9, "PBEsol": -0.7, "LDA": -0.9, "methods_agree_on_the_sign": "yes"}}, "r²SCAN+rVV10_structure_at_the_top_by_the_layered_hexagonal_structure": {"cell_A": [[9.928, 0.0, 0.0], [0.0, 11.464, 0.0], [0.0, 0.0, 9.386]], "fractional_positions": {"Ga": "0.0018 0.9996 0.9705; 0.1688 0.2486 0.9693; 0.0003 0.1672 0.2184; 0.1671 0.4163 0.2147; 0.9993 0.0002 0.4682; 0.1654 0.2499 0.4692; 0.9999 0.1670 0.7203; 0.1656 0.4161 0.7235; 0.9992 0.5001 0.9709; 0.1656 0.7522 0.9695; 0.0018 0.6663 0.2198; 0.1682 0.9182 0.2263; 0.9976 0.4992 0.4676; 0.1651 0.7509 0.4688; 0.0011 0.6658 0.7187; 0.1673 0.9179 0.7123; 0.3330 0.0004 0.9697; 0.4984 0.2494 0.9615; 0.3345 0.1664 0.2275; 0.4995 0.4147 0.2173; 0.5013 0.2504 0.4775; 0.3330 0.1643 0.7113; 0.3350 0.4994 0.9642; 0.5006 0.7518 0.9655; 0.3317 0.6660 0.2148; 0.4976 0.9186 0.2260; 0.5017 0.7509 0.4729; 0.3317 0.6676 0.7232; 0.4989 0.9187 0.7126; 0.6652 0.9991 0.9714; 0.8327 0.2488 0.9703; 0.6648 0.1668 0.2188; 0.8323 0.4153 0.2182; 0.6679 0.9996 0.4674; 0.8328 0.2488 0.4684; 0.6670 0.1649 0.7200; 0.8354 0.4155 0.7206; 0.6658 0.4995 0.9560; 0.8341 0.7508 0.9661; 0.8343 0.9183 0.2183; 0.6675 0.4992 0.4831; 0.8342 0.7508 0.4726; 0.6680 0.6686 0.7192; 0.8341 0.9184 0.7204", "Zn": "0.3331 0.0008 0.4691; 0.4990 0.4154 0.7242", "Ti": "0.3338 0.5003 0.4742; 0.6667 0.6650 0.2196", "N": "0.0006 0.0009 0.2188; 0.1666 0.2508 0.2204; 0.9991 0.1666 0.4690; 0.1655 0.4180 0.4686; 0.9998 0.0006 0.7195; 0.1662 0.2505 0.7178; 0.0006 0.1670 0.9693; 0.1680 0.4176 0.9690; 0.9998 0.4993 0.2184; 0.1672 0.7500 0.2209; 0.9987 0.6654 0.4684; 0.1621 0.9151 0.4687; 0.0002 0.4996 0.7197; 0.1663 0.7503 0.7170; 0.9999 0.6666 0.9697; 0.1653 0.9156 0.9696; 0.3329 0.0008 0.2048; 0.5001 0.2493 0.2219; 0.3329 0.1720 0.4698; 0.5011 0.4188 0.4590; 0.3329 0.9987 0.7337; 0.5006 0.2455 0.7168; 0.3334 0.1683 0.9687; 0.4998 0.4175 0.9806; 0.3321 0.5006 0.2306; 0.4993 0.7487 0.2205; 0.3342 0.6674 0.4683; 0.5045 0.9147 0.4677; 0.3285 0.5027 0.7064; 0.5008 0.7492 0.7175; 0.3336 0.6660 0.9689; 0.5010 0.9150 0.9707; 0.6666 0.9997 0.2187; 0.8328 0.2493 0.2175; 0.6676 0.1659 0.4695; 0.8323 0.4156 0.4672; 0.6675 0.9984 0.7198; 0.8332 0.2500 0.7209; 0.6659 0.1662 0.9690; 0.8322 0.4167 0.9712; 0.6670 0.5010 0.2200; 0.8338 0.7494 0.2186; 0.6681 0.6657 0.4587; 0.8338 0.9158 0.4665; 0.6718 0.5039 0.7192; 0.8338 0.7507 0.7197; 0.6667 0.6665 0.9797; 0.8337 0.9165 0.9718"}}, "run_times": ["one route's r²SCAN+rVV10 relaxations and elastic bands in our DFT code, with starts and steps from PET-MAD (96 atoms): 824 s on 8 vCPUs (AMD EPYC).", "a search for paths with PET-MAD, and its r²SCAN+rVV10 saddles in our DFT code, 2 runs (96 atoms): 1,742 to 4,608 s each on 16 vCPUs (AMD EPYC).", "r²SCAN+rVV10 single points in our DFT code, with a search for lower electronic states and Bader charges (96 atoms): 636 s on 16 vCPUs (AMD EPYC).", "the phases, bands and saddle relaxed again in r²SCAN, in our DFT code, with steps from PET-MAD (96 atoms): 702 s on 8 vCPUs (AMD EPYC).", "r²SCAN single points in our DFT code, with a search for lower electronic states (96 atoms): 240 s on 16 vCPUs (AMD EPYC).", "the phases, bands and saddle relaxed again in PBEsol, in our DFT code, with steps from PET-MAD (96 atoms): 600 s on 8 vCPUs (AMD EPYC).", "PBEsol single points in our DFT code, with a search for lower electronic states (96 atoms): 144 s on 16 vCPUs (AMD EPYC).", "the phases, bands and saddle relaxed again in LDA, in our DFT code, with steps from PET-MAD (96 atoms): 530 s on 8 vCPUs (AMD EPYC).", "LDA single points in our DFT code, with a search for lower electronic states (96 atoms): 107 s on 16 vCPUs (AMD EPYC).", "HSE06 single points in our DFT code, with a search for lower electronic states (96 atoms): 75 s on one H200.", "r²SCAN+rVV10 single points in our DFT code, with a search for lower electronic states and Berry phases (96 atoms): 447 s on 16 vCPUs (AMD EPYC).", "r²SCAN single points in our DFT code, with a search for lower electronic states and Berry phases (96 atoms): 258 s on 16 vCPUs (AMD EPYC).", "PBEsol single points in our DFT code, with a search for lower electronic states and Berry phases (96 atoms): 91 s on 16 vCPUs (AMD EPYC).", "LDA single points in our DFT code, with a search for lower electronic states and Berry phases (96 atoms): 99 s on 16 vCPUs (AMD EPYC)."]}